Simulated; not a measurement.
{"material": "amorphous SiO₂/largely crystalline HfO₂ with an oxide layer of 50% Be and 50% Nb, at 10.9×10¹⁴ cations/cm²", "family": "thinner and thicker dipole layers between amorphous silica and largely crystalline hafnia", "design": {"dopant": "Nb", "codopant": "Be", "share": 50, "cations": 12}, "added_cations_1e14_per_cm2": {"Be": 5.44, "Nb": 5.44}, "method": "Learned potentials made this structure. NEP89 quenched the two films, and PET-MAD relaxed them, and then, with every mass set to 25 u, melted the middle of the stack at 5000 K, held it at 3200 K for 4.5 ps, cooled it to 1400 K in 9 ps and then to 100 K, and relaxed it. r²SCAN at 500 eV (PAW, Γ point, dipole correction) then relaxed it for up to 12 steps, towards 0.12 eV/Å. Atoms tagged 0 stayed where the potentials put them, and those tagged 2 moved as one body. The undoped stacks' and crystalline oxides' values were calculated beforehand in the DFT code, with the same PAW files. A threshold shift is the vacuum step of a blank, which is the same stack with a layer of HfO₂, less this stack's. The blank's layer has as many cations as this one. What HSE06 adds to the blank is taken from a blank with eight. No cell was tested for whether bonds still join the silica to the hafnia.", "check_against_measurements": "At this dose the method failed its check. With La, Al and Y, mean shifts from the blank were 0.37 V off, where predicting no shift gives 0.29, though the three came out in the measured order. From the stack with no layer, which wasn't the check's zero, they were 0.20 V off. The measured values were interpolated or scaled from other doses, and the other elements and quantities are unchecked at this one. No measured shift was compared for Be. No measured shift was compared for Nb.", "limits": "There is no silicon channel, gate metal or fixed charge, and the layer was put at the interface by hand. The potentials have no explicit long-range electrostatics. PET-MAD's energies favour large dipoles more than r²SCAN's do, so it probably exaggerates differences between layers. The slab's free faces can set its gap. The melt's height is fixed by an assumed volume for each oxide, which the added thickness mostly repeats.", "note": "This is one small glass. Its step scatters from glass to glass by 0.6 to 1.2 V, depending on the layer, so only the mean of many is a prediction. A state's shares are as the DFT code divides it among the atoms, and another division would give other shares.", "zero_of_the_shifts": "The blank only adds HfO₂ to HfO₂, which should shift nothing, yet its vacuum step lies 0.41 ± 0.05 V from that of the stack with no layer, for an unknown cause. So the zero of these shifts is unsure by about that much, and those from the blank were mostly more negative than the measured ones. This layer's mean shift is negative from the blank and positive from the stack with no layer, so the calculation doesn't show which way it moves a threshold.", "threshold_shift_of_all_cells_V": {"mean": -0.128, "standard_error": 0.07, "cells": 126, "mean_from_the_stack_with_no_layer": 0.292}, "r2SCAN": {"vacuum_step_hafnia_less_silica_eV": -1.855, "slab_gap_eV": 3.716, "highest_filled_state_shares": {"O": 0.96, "Si": 0.0, "Hf": 0.04, "Be": 0.0, "Nb": 0.0}, "lowest_empty_state_shares": {"O": 0.32, "Si": 0.0, "Hf": 0.04, "Be": 0.01, "Nb": 0.63}, "threshold_shift_V": 1.761, "largest_force_left_eV_per_angstrom": 0.106, "dopants": {"Be": {"effective_coordination_number": 2.97, "oxygen_bond_angstrom": 1.558, "share_of_its_oxygens_on_Si": 0.47, "share_of_its_oxygens_on_Hf": 0.33}, "Nb": {"effective_coordination_number": 4.72, "oxygen_bond_angstrom": 1.93, "share_of_its_oxygens_on_Si": 0.36, "share_of_its_oxygens_on_Hf": 0.36}}, "Si_O_Si_bridges": 40, "oxygens_on_one_Si": 16, "O_O_bonds": 0}, "HSE06_on_that_structure": {"vacuum_step_hafnia_less_silica_eV": -2.036, "slab_gap_eV": 4.861}, "structure_from_the_learned_potentials": {"cell_angstrom": [10.5, 10.5, 30.0], "elements": "O O O O Si O O Si O O O Si O O Si O O Si O O O O O O O O O O Si O Si O Si O O Si O Si O O O O Si O Si O O Si O O Si Si Si O O Si O O O O O Si Si O Si Si O Si Si Si O O O O O O O O O O O Hf Hf O Hf Hf O O O O O O O O O O O O O Hf O Hf O Hf O O O Hf O O O O Hf O O O O O Hf O Hf O Hf Hf Hf Hf Hf Hf Hf Hf O O O Hf Hf O O Hf O O O Hf O Hf Be Nb O O Nb Be Nb O Nb O Nb Nb O O O O O O O O O Be Be Be O O O O Be O O O O", "tags": "101111010100111100110011010010011000100010010101010101110000000101001001112111112221212111222121222222121211122211112212112111112122122222221112111111111111111111111111111111111", "positions_angstrom": [[1.596, 9.798, 9.646], [8.316, 8.392, 5.568], [0.761, 4.43, 13.761], [1.943, 9.293, 12.264], [4.87, 0.286, 9.761], [8.549, 4.807, 12.543], [6.318, 6.711, 5.39], [3.976, 2.547, 11.616], [1.421, 1.264, 5.644], [4.075, 1.608, 12.966], [6.534, 1.057, 6.069], [5.37, 5.598, 6.082], [3.531, 1.736, 15.791], [4.297, 5.211, 9.779], [8.475, 8.568, 13.246], [8.793, 1.057, 10.546], [9.181, 1.003, 5.71], [1.27, 0.757, 8.941], [7.945, 9.922, 12.499], [9.941, 2.531, 12.342], [0.269, 9.429, 5.845], [5.67, 9.144, 5.877], [7.818, 7.311, 12.477], [3.158, 7.483, 8.92], [2.613, 5.385, 7.685], [4.27, 5.694, 12.396], [7.86, 4.992, 8.246], [8.038, 2.604, 7.427], [5.126, 5.055, 11.158], [3.978, 0.631, 5.845], [2.709, 4.539, 6.301], [9.061, 6.098, 10.286], [3.733, 0.597, 16.948], [3.137, 3.019, 6.598], [5.168, 0.045, 8.142], [8.206, 8.943, 8.469], [3.886, 9.589, 10.277], [0.126, 0.5, 6.227], [1.202, 4.577, 5.708], [2.591, 0.856, 8.014], [4.001, 1.6, 10.278], [9.595, 8.329, 7.89], [6.825, 8.054, 6.151], [5.28, 0.2, 17.022], [2.78, 1.459, 6.513], [6.271, 0.304, 10.56], [8.992, 4.563, 5.906], [8.034, 6.01, 11.567], [10.44, 6.802, 5.916], [5.31, 3.475, 11.492], [10.389, 5.257, 6.389], [1.166, 8.144, 13.018], [3.793, 6.082, 8.525], [10.059, 8.362, 13.014], [9.447, 3.563, 9.912], [4.349, 2.32, 14.414], [3.939, 5.173, 5.413], [8.042, 10.459, 7.903], [7.034, 8.044, 7.78], [0.086, 0.824, 7.84], [4.993, 6.322, 7.482], [9.786, 8.22, 6.275], [7.77, 4.099, 6.896], [8.145, 9.036, 10.061], [9.235, 4.966, 9.116], [7.785, 10.367, 10.95], [6.305, 4.276, 6.238], [5.329, 0.082, 6.519], [9.876, 2.248, 10.757], [7.97, 1.132, 6.792], [10.423, 5.112, 8.024], [1.613, 6.644, 12.519], [3.319, 3.596, 14.46], [1.654, 7.113, 17.263], [5.779, 7.081, 24.556], [3.538, 7.098, 21.101], [7.106, 3.56, 21.055], [4.072, 5.719, 18.781], [1.75, 0.159, 20.822], [7.483, 6.796, 17.14], [8.541, 1.829, 22.794], [1.821, 8.826, 24.182], [4.408, 0.078, 23.083], [0.345, 0.168, 17.482], [9.655, 3.579, 23.083], [7.991, 5.34, 20.507], [5.819, 5.324, 22.6], [3.558, 1.104, 18.533], [4.243, 0.158, 20.873], [9.339, 0.034, 21.051], [8.22, 7.075, 24.608], [2.969, 0.077, 24.607], [3.292, 5.328, 22.795], [2.738, 3.598, 11.843], [0.528, 7.079, 24.554], [6.775, 4.821, 18.783], [5.779, 3.577, 24.558], [0.571, 8.825, 22.597], [2.969, 3.577, 24.61], [1.82, 5.327, 24.182], [8.22, 0.076, 24.606], [7.073, 8.826, 24.184], [6.742, 8.906, 18.233], [1.821, 1.825, 24.182], [1.294, 5.695, 19.499], [0.569, 5.328, 22.596], [1.906, 3.622, 20.704], [2.994, 8.957, 20.549], [4.742, 6.85, 16.644], [3.292, 1.828, 22.794], [8.543, 8.826, 22.793], [8.54, 5.328, 22.792], [0.157, 7.25, 18.682], [7.049, 3.298, 16.852], [9.328, 5.547, 18.827], [8.742, 2.346, 15.088], [8.22, 3.579, 24.61], [5.819, 1.819, 22.6], [5.757, 6.976, 18.355], [0.569, 1.818, 22.598], [8.292, 4.914, 17.068], [9.064, 1.484, 18.978], [7.072, 1.825, 24.184], [8.02, 8.684, 20.565], [5.458, 10.438, 19.019], [3.088, 5.272, 20.43], [2.774, 1.805, 20.38], [0.31, 3.84, 19.366], [4.406, 3.578, 23.086], [7.992, 1.702, 20.56], [2.969, 7.077, 24.608], [5.82, 8.825, 22.6], [4.403, 8.683, 19.129], [9.658, 0.078, 23.081], [7.072, 5.327, 24.184], [3.292, 8.827, 22.793], [0.529, 3.579, 24.552], [4.407, 7.079, 23.083], [5.779, 0.078, 24.556], [0.528, 0.077, 24.554], [1.096, 1.957, 19.179], [0.157, 0.104, 19.486], [6.825, 7.043, 20.248], [9.657, 7.078, 23.081], [2.456, 9.812, 11.018], [9.564, 3.823, 13.779], [0.965, 2.408, 15.812], [9.506, 3.666, 20.837], [2.598, 5.122, 13.153], [2.427, 3.116, 15.812], [3.066, 5.983, 16.733], [1.302, 8.681, 19.462], [8.129, 8.847, 16.726], [6.579, 5.687, 10.966], [9.983, 1.698, 16.547], [0.99, 9.304, 16.004], [2.608, 4.181, 16.977], [0.11, 0.015, 15.059], [7.994, 8.6, 14.824], [2.723, 9.9, 16.586], [2.852, 5.975, 14.873], [0.831, 1.754, 10.132], [6.156, 2.161, 19.278], [8.925, 4.972, 15.225], [4.331, 3.507, 20.858], [5.754, 3.128, 20.488], [7.147, 2.508, 15.504], [6.489, 3.329, 18.261], [6.937, 10.444, 20.438], [1.561, 8.231, 14.6], [9.815, 3.448, 17.512], [5.898, 2.4, 14.684], [2.895, 8.849, 9.267], [9.249, 8.851, 19.011], [9.96, 8.143, 16.77], [8.363, 0.124, 16.683], [9.303, 7.043, 20.972]]}, "structure_after_r2SCAN": {"cell_angstrom": [10.5, 10.5, 30.0], "elements": "O O O O Si O O Si O O O Si O O Si O O Si O O O O O O O O O O Si O Si O Si O O Si O Si O O O O Si O Si O O Si O O Si Si Si O O Si O O O O O Si Si O Si Si O Si Si Si O O O O O O O O O O O Hf Hf O Hf Hf O O O O O O O O O O O O O Hf O Hf O Hf O O O Hf O O O O Hf O O O O O Hf O Hf O Hf Hf Hf Hf Hf Hf Hf Hf O O O Hf Hf O O Hf O O O Hf O Hf Be Nb O O Nb Be Nb O Nb O Nb Nb O O O O O O O O O Be Be Be O O O O Be O O O O", "tags": "101111010100111100110011010010011000100010010101010101110000000101001001112111112221212111222121222222121211122211112212112111112122122222221112111111111111111111111111111111111", "positions_angstrom": [[1.621, 9.814, 9.662], [8.316, 8.392, 5.568], [1.029, 4.442, 13.677], [2.135, 9.362, 12.269], [4.934, 0.29, 9.752], [8.664, 4.824, 12.471], [6.318, 6.711, 5.39], [4.19, 2.6, 11.572], [1.421, 1.264, 5.644], [4.41, 1.711, 12.936], [6.534, 1.057, 6.069], [5.37, 5.598, 6.082], [4.062, 1.94, 15.734], [4.37, 5.2, 9.736], [8.685, 8.605, 13.183], [8.852, 1.061, 10.53], [9.181, 1.003, 5.71], [1.27, 0.757, 8.941], [8.068, 9.942, 12.481], [10.071, 2.572, 12.285], [0.269, 9.429, 5.845], [5.67, 9.144, 5.877], [7.975, 7.331, 12.497], [3.16, 7.473, 8.954], [2.613, 5.385, 7.685], [4.462, 5.769, 12.304], [7.86, 4.992, 8.246], [8.038, 2.604, 7.427], [5.282, 5.11, 11.06], [3.978, 0.631, 5.845], [2.709, 4.539, 6.301], [9.167, 6.133, 10.254], [4.271, 0.699, 16.766], [3.137, 3.019, 6.598], [5.168, 0.045, 8.142], [8.206, 8.943, 8.469], [3.93, 9.612, 10.245], [0.126, 0.5, 6.227], [1.202, 4.577, 5.708], [2.591, 0.856, 8.014], [4.111, 1.628, 10.263], [9.595, 8.329, 7.89], [6.825, 8.054, 6.151], [5.828, 0.315, 16.845], [2.78, 1.459, 6.513], [6.329, 0.294, 10.564], [8.992, 4.563, 5.906], [8.154, 6.055, 11.541], [10.44, 6.802, 5.916], [5.51, 3.534, 11.384], [10.389, 5.257, 6.389], [1.348, 8.16, 12.928], [3.793, 6.082, 8.525], [10.248, 8.398, 12.86], [9.429, 3.558, 9.89], [4.77, 2.507, 14.315], [3.939, 5.173, 5.413], [8.042, 10.459, 7.903], [7.034, 8.044, 7.78], [0.086, 0.824, 7.84], [4.993, 6.322, 7.482], [9.786, 8.22, 6.275], [7.77, 4.099, 6.896], [8.177, 9.031, 10.061], [9.235, 4.966, 9.116], [7.85, 10.372, 10.938], [6.305, 4.276, 6.238], [5.329, 0.082, 6.519], [9.917, 2.266, 10.716], [7.97, 1.132, 6.792], [10.423, 5.112, 8.024], [1.805, 6.675, 12.404], [3.709, 3.758, 14.387], [2.196, 7.333, 17.156], [6.35, 7.306, 24.331], [4.109, 7.316, 20.89], [7.688, 3.755, 20.887], [4.609, 5.884, 18.635], [2.327, 0.378, 20.647], [7.93, 7.01, 17.046], [9.112, 2.054, 22.569], [2.392, 9.051, 23.958], [4.978, 0.303, 22.858], [0.889, 0.275, 17.316], [10.226, 3.804, 22.858], [8.536, 5.545, 20.309], [6.39, 5.549, 22.375], [4.084, 1.204, 18.348], [4.814, 0.371, 20.671], [9.92, 0.302, 20.828], [8.792, 7.3, 24.384], [3.54, 0.302, 24.382], [3.863, 5.553, 22.57], [2.946, 3.628, 11.822], [1.099, 7.304, 24.33], [7.295, 4.993, 18.648], [6.35, 3.802, 24.333], [1.142, 9.05, 22.372], [3.54, 3.802, 24.385], [2.392, 5.552, 23.957], [8.791, 0.302, 24.382], [7.644, 9.051, 23.959], [7.32, 9.107, 18.238], [2.392, 2.05, 23.958], [1.829, 5.917, 19.348], [1.14, 5.553, 22.371], [2.452, 3.814, 20.481], [3.549, 9.166, 20.359], [5.204, 7.017, 16.49], [3.863, 2.054, 22.569], [9.114, 9.052, 22.568], [9.112, 5.553, 22.568], [0.672, 7.455, 18.545], [7.455, 3.511, 16.692], [9.86, 5.771, 18.62], [9.147, 2.496, 15.013], [8.791, 3.804, 24.385], [6.39, 2.044, 22.376], [6.203, 7.195, 18.213], [1.14, 2.043, 22.374], [8.739, 5.115, 16.908], [9.628, 1.652, 18.672], [7.643, 2.05, 23.96], [8.503, 8.892, 20.325], [6.026, 10.671, 18.866], [3.61, 5.476, 20.265], [3.326, 2.014, 20.17], [0.891, 4.063, 19.104], [4.977, 3.803, 22.862], [8.607, 1.94, 20.319], [3.54, 7.302, 24.383], [6.391, 9.05, 22.375], [4.941, 8.892, 18.935], [10.228, 0.303, 22.856], [7.643, 5.552, 23.96], [3.863, 9.052, 22.568], [1.1, 3.804, 24.327], [4.978, 7.304, 22.859], [6.35, 0.303, 24.331], [1.099, 0.302, 24.33], [1.64, 2.143, 18.962], [0.752, 0.27, 19.31], [7.35, 7.218, 20.09], [10.228, 7.303, 22.856], [2.538, 9.875, 10.988], [9.799, 3.906, 13.673], [1.448, 2.497, 15.816], [10.084, 3.843, 20.578], [2.821, 5.182, 13.072], [2.879, 3.262, 15.788], [3.525, 6.152, 16.584], [1.84, 8.882, 19.325], [8.652, 8.992, 16.652], [6.708, 5.794, 10.887], [10.424, 1.841, 16.512], [1.473, 9.491, 15.806], [3.005, 4.355, 16.939], [0.591, 0.18, 14.864], [8.367, 8.692, 14.786], [3.271, 10.036, 16.299], [3.163, 6.1, 14.77], [0.874, 1.793, 10.103], [6.702, 2.357, 19.11], [9.244, 5.18, 15.051], [4.898, 3.712, 20.657], [6.331, 3.31, 20.345], [7.553, 2.697, 15.378], [6.954, 3.543, 18.106], [7.515, 10.7, 20.287], [1.742, 8.196, 14.508], [10.257, 3.673, 17.335], [6.335, 2.629, 14.498], [2.916, 8.85, 9.272], [9.788, 9.079, 18.825], [10.459, 8.293, 16.633], [8.872, 0.277, 16.553], [9.856, 7.275, 20.74]]}, "run_times": ["melt and quench of 2 cells with the learned potential PET-MAD, 64 runs (177 atoms): 2,100 to 5,420 s each on 4 vCPUs (AMD EPYC, Intel Xeon).", "r²SCAN relaxation, 127 runs (177 atoms): 115 to 738 s each on 16 vCPUs (AMD EPYC, Intel Xeon).", "HSE06 single point, 4 runs (177 atoms): 435 to 541 s each on 16 vCPUs (AMD EPYC)."]}